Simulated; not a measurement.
{"formula": "BiCdO2At", "space_group": "P2_1/m", "property": "refractive index and optical absorption", "method": {"name": "r²SCAN with spin–orbit coupling, by independent particles, with the shift that would give HSE06's gap without the coupling, and without excitons, local fields or phonons", "program": "dft", "known_error": "In our tests it missed 15 measured gaps of compounds of Tl, Pb or Bi by 0.4 eV on average, mostly too low, and eight refractive indices were 4% too high."}, "notes": ["Each transition is smeared by 0.1 eV, which limits how well an onset is placed.", "The remaining notes are on the crystal's structure and ground state.", "Nearly all the compounds of At from which the hull is built are copies of like elements' compounds, so a missing competing phase is likelier than usual.", "Spin–orbit coupling, left out unless a result names it, is strong in At. In our r²SCAN tests it raised four astatides' formation energies by 0.2 eV per At atom, lowered KAtF₄'s by as much, and narrowed the astatides' gaps by up to 0.9 eV.", "The gap of an oxide of Zn, Cd, In or tetravalent Sn in r²SCAN+rVV10 is often half the real one.", "With spin–orbit coupling a gap in r²SCAN+rVV10 is usually too narrow, so it needn't be nearer the real one than the gap without."], "caution": "Some of these results are doubtful; see the notes after them.", "structure": {"cell": {"a": 7, "b": 4.24, "c": 7.7, "beta": 98.14}, "sites": [["Bi", "2e", 0.1625, 0.25, 0.3979], ["Cd", "2e", 0.1278, 0.25, 0.893], ["O", "2e", -0.0083, 0.25, 0.1428], ["O", "2e", 0.9618, 0.25, 0.5978], ["At", "2e", 0.5131, 0.25, 0.7822]], "relaxed_in": "r²SCAN+rVV10", "starting_structure": "a guess, made by putting other elements into another crystal's structure, with its cell estimated from like compounds, by learned potentials and a fit to DFT's volumes"}, "values": {"refractive_index_at_long_wavelengths": 2.51, "electronic_permittivity": 6.32, "refractive_index_at_589_nm": 2.86, "refractive_index_at_589_nm_by_polarisation": {"along b": 2.73, "at 43° from a": 2.91, "at 35° from c": 2.95}, "birefringence_at_long_wavelengths": 0.194, "birefringence_at_589_nm": 0.215, "abbe_number": null, "onset_of_direct_absorption_at_1_per_μm_eV": 2.01, "onset_above_band_gap_eV": 0.36, "onset_of_direct_absorption_at_10_per_μm_eV": 2.84, "direct_absorption_at_589_nm_per_μm": 2.3, "efficiency_of_an_ideal_solar_cell_0.5_μm_thick_by_direct_absorption_percent": 18.0}, "ground_state": {"method": "r²SCAN+rVV10", "program": "dft", "energy_above_hull_meV_per_atom": 7, "magnetic_order": "none"}, "notes_on_the_results": {"notes": ["Every transition is moved up by 0.46 eV, which without the coupling would make the least direct gap 2.66 eV, as in HSE06. The coupling narrows r²SCAN's least direct gap by 0.76 eV, to 1.44 eV, which the shift makes 1.90 eV. It narrows r²SCAN's band gap by 0.80 eV, and the same change turns the 2.46 eV in HSE06 into 1.66 eV.", "The absorption at 589 nm is rough: near that height above the edge, a sum on this k-mesh without the coupling is up to 50% off the converged absorption. The absorption that is given below without the coupling is the converged one.", "Some polarisation reaches 1 per μm at 1.97 eV, and at 2.24 eV all of them do, a spread of 0.27 eV. The first polarisation lies at 35° from c and the last at 27° from a, 90° apart.", "Up to 9 eV, the mean ε₂, smoothed by 0.1 eV, has peaks of 6.4 at 3.4 eV and 8.0 at 4.6 eV.", "Light of 589 nm lies above the direct gap, so the index there is the real part of a complex one, which we haven't tested and which can change fast with the wavelength. The mean index rises by 0.1838 from 656 to 486 nm, for an Abbe number of 10.1, which doesn't count, since the crystal absorbs at or near those wavelengths.", "Sunlight (AM1.5G) offers 23.9 mA/cm² above the band gap of 1.66 eV, of which a film 500 nm thick on a mirror, with no reflection at its front, absorbs 14.6 by direct transitions. With only the radiative loss of a perfect absorber with that gap, a film's efficiency would be 18.0%.", "Without the coupling, by the same functional and shift, absorption would reach 1 per μm at 2.82 eV, which is 0.36 eV above its band gap of 2.46 eV; the spread between polarisations would be 0.26 eV; the index at 589 nm would be 2.57; a film's efficiency would be 6.6%."]}, "run_times": {"this_property": ["r²SCAN single point, 2 runs (10 atoms): 8 s (48 k-points) and 37 s (180 k-points) on 4 vCPUs (Intel Xeon).", "r²SCAN single point with band energies (10 atoms, 48 k-points, bands at 114 k-points): 12 s on 16 vCPUs (Intel Xeon).", "r²SCAN single point with band energies, 2 runs (10 atoms, 48 k-points): 20 s (bands at 20 k-points) and 35 s (bands at 56 k-points) on 4 vCPUs (Intel Xeon).", "HSE06 single point with band energies (10 atoms, 50 k-points, bands at 7 k-points): 25 s on 16 vCPUs (Intel Xeon).", "r²SCAN+SOC single point with band energies (10 atoms, 48 k-points, with a search for the band edges over many further k-points): 4.0 min on 16 vCPUs (Intel Xeon).", "r²SCAN+SOC single point with independent-particle optics (10 atoms, 54 k-points, 1,458-point k-mesh for the optics, 86 empty bands): 63 min on 16 vCPUs (Intel Xeon).", "r²SCAN single point with independent-particle optics (10 atoms, 54 k-points, 1,458-point k-mesh for the optics, 43 empty bands): 77 s on 16 vCPUs (AMD EPYC).", "r²SCAN single point with independent-particle optics (10 atoms, 80 k-points, 43 empty bands, k·p interpolation between the k-points): 12 min on 4 vCPUs (Intel Xeon).", "Together these used 19 vCPU-hours."]}}